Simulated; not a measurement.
{"formula": "CsLi2(NH2)3", "space_group": "Cmcm", "property": "band gap under pressure", "method": {"name": "r²SCAN+rVV10, from cells of slightly less and more volume with the shape and atoms relaxed, at 0 K", "program": "dft", "known_error": "In our tests of r²SCAN on nine mostly stiff crystals without moments, the gap's dE/d ln V was on average 1.0 eV from the measured one and its dE/dP 7 meV per GPa, though a soft crystal's error per GPa can be many times that."}, "notes": ["Its molecules, chains or layers are only weakly bound to one another, so the modulus, and any slope per GPa, is rough.", "The remaining notes are on the crystal's structure and ground state.", "The gap in r²SCAN+rVV10 is typically 20 to 30% too narrow, by our tests."], "caution": "Some of these results are doubtful; see the notes after them.", "values": {"gap_slope_with_pressure_meV_per_GPa": 144, "gap_slope_with_log_volume_eV": -3.37, "least_direct_gap_slope_with_log_volume_eV": -3.37, "hydrostatic_bulk_modulus_GPa": 23.4}, "structure": {"cell": {"a": 8.626, "b": 10.992, "c": 5.362}, "sites": [["Cs", "4c", 0, 0.2052, 0.25], ["Li", "8e", 0.3561, 0, 0], ["N", "4c", 0, 0.5966, 0.25], ["N", "8g", 0.2268, 0.9027, 0.25], ["H", "8g", 0.0913, 0.6559, 0.25], ["H", "8g", 0.1181, 0.9397, 0.25], ["H", "8g", 0.2026, 0.812, 0.25]], "relaxed_in": "r²SCAN+rVV10", "starting_structure": "a measured one from the Crystallography Open Database"}, "ground_state": {"method": "r²SCAN+rVV10", "program": "dft", "energy_above_hull_meV_per_atom": 0, "band_gap_eV": 2.78, "magnetic_order": "none"}, "notes_on_the_results": {"notes": ["With 2% less and more volume (steps of 0.02 in ln V), and the shape and atoms relaxed, the pressure changes by +0.50 and −0.44 GPa, which is a bulk modulus of 23.4 GPa. Each 1% of volume changes a by 0.34%, b by 0.41% and c by 0.25%.", "The r²SCAN+rVV10 gap changes by +69 meV when squeezed and by −66 meV when stretched, so dE/d ln V is −3.37 eV and dE/dP is 144.2 meV per GPa.", "The gap stays direct, so the least direct gap has nearly the same slope.", "Its elastic constants didn't settle whether the structure is mechanically stable, and these results are for it with its symmetry kept.", "The remaining notes are on the crystal's structure and ground state.", "Learned potentials relaxed some other structures of this formula and put them higher, and DFT didn't calculate them, so one may still be lower."]}, "run_times": {"this_property": ["r²SCAN+rVV10 relaxation in a fixed cell, 8 runs (24 atoms, 180 k-points): from 8 s (1 step) to 14 s (5 steps) on 16 vCPUs (AMD EPYC), summing to 96 s.", "r²SCAN+rVV10 single point with band energies, 3 runs (24 atoms, 48 k-points): from 6 s to 8 s (both of those: bands at 46 k-points) on 16 vCPUs (AMD EPYC), summing to 20 s.", "Together these used 31 vCPU-minutes."]}}